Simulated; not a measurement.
{"formula": "Na2UO2(P2O7)", "space_group": "Pna2_1", "property": "point defect", "of": {"defect": "interstitial O"}, "method": {"name": "r²SCAN supercell at one k-point, searched from several starting structures in PBEsol, relaxed in VASP, given its energies by single points in our DFT code, corrected for its size, and set against HSE06's band edges", "program": "VASP 6.6.1 for the supercells' structures, with our DFT code for their energies, our DFT code for the band edges and the permittivity, and pydefect 0.10.1 for the correction", "known_error": "This sort of defect wasn't checked systematically, but donors' levels deeper than 0.1 eV were 0.4 eV from measured ones on average, and anion vacancies' 0.6 eV; formation energies were 0.5 eV off for Schottky and Frenkel pairs, nearly all in halides, and a like calculation of neutral oxygen vacancies was 0.8 eV off. All those tests but the oxygen vacancies' had VASP's energies for the supercells, and not our DFT code's. The cells weren't relaxed again in our DFT code, which would usually change the energies only slightly. A capture's relaxation and emission peak are more sensitive to that."}, "notes": ["Charges from +2 to −2 were calculated, in a supercell of 112 atoms whose images lie 10.7 Å apart. There, at one mean-value k-point, away from Γ, VASP relaxed 17 defect structures with PBEsol, and then, with r²SCAN, the best at each charge that the defect held. A relaxation stops, often at its first step in the second functional, once it is predicted to gain under 4 meV more in the first or 8 meV in the second, and that gain is counted. One that runs out of steps may have up to 50 meV left. The size correction (after Kumagai and Oba) uses a static permittivity of 6.5 to 11.9 by axis.", "O₂ is taken as no richer than at 1000 K and 1 bar, and all else is at 0 K.", "The remaining notes are on the crystal's structure and ground state.", "Where empty 5f levels set the gap, that in r²SCAN can be far narrower than a hybrid functional's, and we haven't tested it against measurement.", "With spin–orbit coupling a gap in r²SCAN is usually too narrow, so it needn't be nearer the real one than the gap without."], "caution": "Some of these results are doubtful; see the notes after them.", "values": {"host_band_gap_eV": 4.31, "stable_charges": [1, 0, -2], "transition_levels": [{"charges": "+1/0", "above_valence_band_eV": 1.39, "below_conduction_band_eV": 2.92}, {"charges": "0/-2", "above_valence_band_eV": 3.01, "below_conduction_band_eV": 1.3}], "formation_energy_with_fermi_level_at_valence_band_top_eV": {"+2": 1.41, "+1": 1.23, "0": 2.63, "-1": 5.75, "-2": 8.64}, "formation_energy_with_fermi_level_in_mid_gap_eV": 2.63, "growth_for_these_energies": {"favours_the_defect": "most", "chemical_potentials_from_elements_at_0_K_eV": {"O": -1.1}, "in_equilibrium_with": ["O₂ gas at 1000 K and 1 bar"]}, "opposite_growth": {"chemical_potentials_from_elements_at_0_K_eV": {"O": -2.16}, "in_equilibrium_with": ["solid Na₄P₂O₇ from the Materials Project", "solid UO(PO₄) (structure by analogy)"], "adds_to_formation_energy_eV": 1.06}, "unpaired_electrons": {"+1": 1, "0": 0, "-2": 0}, "capture_of_a_carrier": {"charge_before": -2, "captures": "hole", "zero_phonon_line_eV": 2.9, "relaxation_energy_eV": 0.89, "mean_phonon_energy_meV": 76, "huang_rhys_factor": 11.7, "classical_barrier_to_nonradiative_capture_eV": 1.14, "emission_peak_if_radiative_eV": 2.01, "emission_width_at_300_K_eV": 0.64}}, "structure": {"cell": {"a": 13.317, "b": 8.089, "c": 6.976}, "sites": [["Na", "4a", 0.0327, 0.017, 0], ["Na", "4a", 0.1643, 0.265, 0.2672], ["U", "4a", 0.2001, 0.7507, 0.2601], ["P", "4a", 0.0767, 0.3421, 0.7604], ["P", "4a", 0.0972, 0.7113, 0.7601], ["O", "4a", 0.0109, 0.8308, 0.7567], ["O", "4a", 0.0214, 0.7533, 0.2515], ["O", "4a", 0.0437, 0.5314, 0.7764], ["O", "4a", 0.14, 0.2915, 0.9337], ["O", "4a", 0.1447, 0.3164, 0.5882], ["O", "4a", 0.1762, 0.9697, 0.264], ["O", "4a", 0.1613, 0.7121, 0.5798], ["O", "4a", 0.1639, 0.7334, 0.9357], ["O", "4a", 0.2247, 0.5343, 0.2505]], "relaxed_in": "r²SCAN", "starting_structure": "a measured one from the Crystallography Open Database"}, "ground_state": {"method": "r²SCAN", "program": "our DFT code", "energy_above_hull_meV_per_atom": 0, "magnetic_order": "none"}, "notes_on_the_results": {"notes": ["Those differ slightly, which adds to the error of any difference between the runs, and can by itself fail a check.", "Aligned by the mean electrostatic potential, HSE06's valence-band top lies 0.75 eV below r²SCAN's, and its conduction-band bottom 0.94 eV above r²SCAN's, whose gap is 2.62 eV with the supercell's settings. These values leave out spin–orbit coupling, which narrows the ground state's gap by 0.26 eV. Unless it is said below, a deep level stays put while those edges move, so its depth changes by that edge's shift.", "The formation energies and levels are from single points in our DFT code with r²SCAN, at the same k-point, on the structures that VASP relaxed: the perfect cell's and the defect's at charges of +2, +1, 0, −1 and −2. The elements' energies are our DFT code's too, as the chemical potentials are. The structures, the spins, the orbitals that decide which states count and the relaxation that follows a capture are VASP's. So are r²SCAN's own gap and band edges above, and the energy by which the perfect crystal traps a carrier, which therefore compares only roughly with the energies here.", "The level (0/−2) takes more than one electron at once (negative U), and there the charge −1 lies 0.11 eV higher.", "At a charge of −2, it has 1 U at 1.95 Å and 2 Na at 2.33 Å, and one O atom has moved 1.1 Å away from it. At a charge of 0, it has 1 O at 1.44 Å. At a charge of +1, with one unpaired electron and 85% of the atoms' spin on two O, it has 1 O at 1.33 Å.", "From its element at 0 K, whatever else that would form, it costs 1.10 eV less.", "At a charge of −2 the defect can capture a hole from the valence-band top, which frees 2.90 eV. The atoms then move, by 2.5 amu^½ Å in mass-weighted distance, and give 0.89 eV to phonons, so the emission peaks at 2.01 eV. Of that relaxation, 0.39 eV is the correction for the cell's size, mostly for the ions' polarisation beyond it. The motion and its forces are only those within the cell. By the forces that set off that motion, the phonons' mean energy is 76 meV, and so the Huang–Rhys factor is 12. That makes the band 0.61 eV wide at half its height in the cold, and 0.64 eV at 300 K. The two states' parabolas cross 1.1 eV up, which is the classical barrier to capture without light. Any error in HSE06's gap passes into these energies. This capture is at the level (−1/−2), 2.90 eV above the valence-band top and 1.41 eV below the conduction-band bottom. That isn't among the levels above, since the state at a charge of −1 misses being stable by 0.11 eV where it comes nearest. In that state, with one unpaired electron and 68% of the atoms' spin on one U and one O, it has 1 U at 1.89 Å, and one O atom has moved 1.2 Å away from it. Stiff modes rule the phonons' mean energy, so the Huang–Rhys factor is a lower bound. The hole is taken from its band's edge, though by this method it first traps itself in this crystal, by 0.82 eV, which would lower the zero-phonon line by as much. In our tests in GaN, this method's emission peaks were 0.15 to 0.9 eV too low.", "Much of the conduction-band bottom lies on U, whose 5f levels r²SCAN misplaces, so the defect's levels are less sure than usual.", "Each charge's spin was chosen at a k-point that splits degenerate levels, and in PBEsol unless another came close there, so a higher one may be the true one. Only its likeliest places were calculated, so a lower one may have been missed. Only the nearest neighbours are listed, so longer bonds may be left out. HSE06 often makes so wide a gap too narrow, by a few tenths of an eV or, in the widest, by over 2 eV, so levels may lie further from one edge or both than is given, and one just inside the true gap may be missed. The edges' error also passes into the formation energies of charged states, and of those with a shallow or localised carrier.", "The remaining notes are on the crystal's structure and ground state.", "The ground state's band edges weren't searched for again with spin–orbit coupling, so its gap with that may be too wide."]}, "run_times": {"this_property": ["Our DFT code, r²SCAN single point (56 atoms, 18 k-points): 14 s on 16 vCPUs (AMD EPYC).", "Our DFT code, HSE06 single point (56 atoms, 18 k-points): 4.5 min on 32 vCPUs (AMD EPYC).", "Our DFT code, r²SCAN single point with band energies (56 atoms, 32 k-points, bands at 4 k-points): 23 s on 16 vCPUs (AMD EPYC).", "Our DFT code, r²SCAN DFPT Γ-point phonons, permittivity and Born charges with their ground state (56 atoms, 24 k-points, 96-point k-mesh for the field's response in a reduced basis): 2.3 h on 16 vCPUs (AMD EPYC).", "pydefect, finite-size charge corrections, 18 runs: 2 to 3 s each on 4 vCPUs, summing to 41 s.", "Our DFT code, r²SCAN single point, 6 runs (1 k-point): from 2.2 min (112 atoms) to 11 min (113 atoms, spin-polarised, charged cell) on 4 vCPUs (Intel Xeon), summing to 36 min.", "Its runs, timed or not, include those on the perfect crystal, and any on an element, but not those behind its hull of competing phases."]}}